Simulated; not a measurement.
{"formula": "YSc4S5", "space_group": "Immm", "property": "plasma frequency and Fermi velocity", "method": {"name": "r²SCAN", "program": "The DFT code and BoltzTraP2 26.3.1", "known_error": "In our tests on 28 metals, its plasma frequencies missed the measured ones by 13% in the median and were mostly too high, most of all in the magnets Fe and FeSn, at 1.7 and 2.6 times the measured."}, "notes": ["BoltzTraP2 interpolated the bands from 3591 irreducible k-points. The sums over the Fermi surface are at 300 K, without spin–orbit coupling. The plasma frequency is Drude's, unscreened. All electrons are taken to have one mean free path λ, which isn't calculated. Correlations that make electrons heavier are left out."], "structure": {"cell": {"a": 3.724, "b": 5.295, "c": 18.661}, "sites": [["Y", "2a", 0, 0, 0], ["Sc", "4i", 0, 0, 0.203], ["Sc", "4i", 0, 0, 0.3993], ["S", "2d", 0.5, 0, 0.5], ["S", "4j", 0.5, 0, 0.1064], ["S", "4j", 0.5, 0, 0.3009]], "relaxed_in": "r²SCAN", "starting_structure": "a calculated one from the Alexandria database"}, "values": {"plasma_frequency_eV": 6.13, "rms_fermi_velocity_1e5_m_per_s": 7.2, "resistivity_times_mean_free_path_1e-16_ohm_m2": 9.85, "lowest_plasma_frequency_eV": 5.87, "highest_plasma_frequency_eV": 6.42, "resistivity_times_mean_free_path_along_best_axis_1e-16_ohm_m2": 9.04, "resistivity_times_mean_free_path_along_worst_axis_1e-16_ohm_m2": 10.8}, "ground_state": {"method": "r²SCAN", "program": "dft", "energy_above_hull_meV_per_atom": 29, "magnetic_order": "none"}, "notes_on_the_results": {"notes": ["The plasma frequency is 6.42 eV along b, 6.09 along c and 5.87 along a, with a root mean square of 6.13. On their own k-mesh, these sums have 0.51 states per eV and atom at the Fermi level.", "The resistivity times λ is 9.04 × 10⁻¹⁶ Ω m² along b, 9.87 along c and 10.8 along a, with a harmonic mean of 9.85."]}, "run_times": {"this_property": ["r²SCAN single point with band energies, 10 runs (10 atoms, 288 k-points): from 7 s (bands at 76 k-points) to 33 s (bands at 1,795 k-points) on 16 vCPUs, summing to 2.5 min.", "BoltzTraP2, band interpolation and Boltzmann transport, 4 runs (10 atoms): from 7 s (8 bands, 76 irreducible k-points) to 15 s (9 bands, 1,296 irreducible k-points) on 4 vCPUs (AMD EPYC), summing to 38 s.", "BoltzTraP2, band interpolation and Boltzmann transport (10 atoms, 9 bands, 3,591 irreducible k-points): 79 s on 32 vCPUs (AMD EPYC).", "Together these used 84 vCPU-minutes."]}}